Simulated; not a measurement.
{"formula": "Ca4Ag2ZnGa", "space_group": "R-3m", "property": "Bader charges", "method": {"name": "r²SCAN, with Bader's analysis of the density", "program": "our DFT code", "known_error": "In our tests on over 100 crystals, our DFT code's and VASP's mean charges of an element differed by 0.01 e in the median, and by about 0.3 e at most, in perchlorates, where our DFT code's match a calculation with all the electrons."}, "notes": ["A Bader charge is not an oxidation state: in a salt it's usually smaller, and in an alloy it also counts how the atoms share the space.", "Our own script averages the atoms' charges, and gives any maximum of the density on a bond between two like atoms of a non-metal or metalloid to those atoms.", "Electrons between the atoms, as in an electride, count as an atom's unless the density has a maximum there."], "values": {"mean_charges_e": {"Ca": 1.32, "Ag": -1.33, "Zn": -1.09, "Ga": -1.53}, "mean_basin_volumes_Å3": {"Ca": 15.1, "Ag": 34.7, "Zn": 32.1, "Ga": 35.8}}, "structure": {"cell": {"a": 5.183, "c": 25.484}, "sites": [["Ca", "6c", 0, 0, 0.126], ["Ca", "6c", 0, 0, 0.3761], ["Ag", "6c", 0, 0, 0.2505], ["Zn", "3a", 0, 0, 0], ["Ga", "3b", 0, 0, 0.5]], "relaxed_in": "r²SCAN", "starting_structure": "a calculated one from the Alexandria database"}, "ground_state": {"method": "r²SCAN", "program": "our DFT code", "energy_above_hull_meV_per_atom": 42, "magnetic_order": "none"}, "run_times": {"this_property": ["Our DFT code, r²SCAN single point with Bader charges (8 atoms, 500 k-points): 20 s on 4 vCPUs (AMD EPYC)."]}}